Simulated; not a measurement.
{"formula": "Y2NiCu2", "space_group": "C2/m", "property": "orbital make-up of the electronic states", "method": {"name": "r²SCAN, with Löwdin's projections of the states", "program": "our DFT code", "known_error": "In our tests on 61 crystals, our DFT code and VASP agreed within 0.05 eV on a centre and 1 point on a share nine times in ten, but another choice of orbitals often changes a share by 10 to 60% of itself, and typically moves a centre by 0.1 eV, or by 0.3 for an early metal's d and 0.7 for a metal's p."}, "notes": ["Our DFT code projects the states on free atoms' orbitals, made orthogonal by Löwdin's method, and our own script averages over energy, so counts and shares are approximate.", "A shell's centre is the mean energy of the middle 80% of its filled states, over all its element's atoms, and its marks are the means around their 10% and 90% points. Its count includes its share of the bonds, so a formally empty shell has one too.", "Energies are from the Fermi level, and states are counted down to −12 eV, or −17 for Y 4d. A shell may have gaps between its marks, so its centre is a mean and needn't be a level. Weight in a distant band can pull a mark far out, and the centre too.", "Densities of states are of both spins, and are converged to about 5%, except beside narrow peaks and in dips. Those at the Fermi level are averaged over about 0.1 eV, so beside a steep edge they take in its tail.", "The rest of the states lies in shells that aren't named, such as most elements' outer s, or in no orbital, as between the atoms. Most metals' empty p shells aren't projected on, so their neighbours' counts and shares take in part of that weight.", "The d shell of Y is wide enough to take in part of the neighbours' states, so its weight in the filled states and at the Fermi level can be too high."], "structure": {"cell": {"a": 10.053, "b": 3.933, "c": 10.734, "beta": 116.25}, "sites": [["Y", "4i", 0.0347, 0, 0.3496], ["Y", "4i", 0.1996, 0, 0.1205], ["Ni", "4i", 0.2763, 0, 0.6733], ["Cu", "4i", 0.3621, 0, 0.4318], ["Cu", "4i", 0.4873, 0, 0.1128]], "relaxed_in": "r²SCAN", "starting_structure": "a calculated one from the Alexandria database"}, "values": {"filled_shells": {"Y 4d": {"electrons_per_atom": 2.2, "centre_eV": -2.16, "lower_mark_eV": -4.3, "upper_mark_eV": -0.3}, "Ni 3d": {"electrons_per_atom": 8.9, "centre_eV": -1.75, "lower_mark_eV": -3.2, "upper_mark_eV": -1.0}, "Cu 3d": {"electrons_per_atom": 9.7, "centre_eV": -3.34, "lower_mark_eV": -3.9, "upper_mark_eV": -2.3}}, "states_at_the_fermi_level_per_eV_per_atom": 0.58, "mean_states_per_eV_per_atom_in_ranges_from_the_fermi_level": {"−1.5 to 0 eV": 0.8, "−0.3 to 0 eV": 0.59, "0 to 0.3 eV": 0.63, "0 to 1.5 eV": 0.83}, "shares_at_the_fermi_level_percent": {"Y 4d": 56, "Ni 3d": 12, "Cu 3d": 5, "the rest": 27}, "states_at_the_fermi_level_per_eV_per_atom_of_its_element": {"Y 4d": 0.82, "Ni 3d": 0.36, "Cu 3d": 0.072}}, "ground_state": {"method": "r²SCAN", "program": "our DFT code", "energy_above_hull_meV_per_atom": 18, "magnetic_order": "none"}, "notes_on_the_results": {"notes": ["Within 1.5 eV of the Fermi level the density of states, per eV and atom and averaged over about 0.1 eV, is highest (2.83) at the lower end of that range. Within 1.5 eV of the Fermi level it is lowest (0.55) at −0.35 eV."]}, "run_times": {"this_property": ["Our DFT code, r²SCAN single point with density of states (10 atoms, 10×10×10 k-mesh, 18×18×18 k-mesh for the density of states): 3.8 min on 16 vCPUs (Intel Xeon)."]}}